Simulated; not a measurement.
{"formula": "Ca5Al2Bi", "space_group": "I4/mcm", "property": "Bader charges", "method": {"name": "r²SCAN, with Bader's analysis of the density", "program": "our DFT code", "known_error": "In our tests on over 100 crystals, our DFT code's and VASP's mean charges of an element differed by 0.01 e in the median, and by about 0.3 e at most, in perchlorates, where our DFT code's match a calculation with all the electrons."}, "notes": ["A Bader charge is not an oxidation state: in a salt it's usually smaller, and in an alloy it also counts how the atoms share the space.", "Our own script averages the atoms' charges, and gives any maximum of the density on a bond between two like atoms of a non-metal or metalloid to those atoms.", "The values leave out spin–orbit coupling."], "caution": "Some of these results are doubtful; see the notes after them.", "values": {"mean_charges_e": null}, "structure": {"cell": {"a": 8.242, "c": 14.775}, "sites": [["Ca", "4c", 0, 0, 0], ["Ca", "16l", 0.174, 0.674, 0.1397], ["Al", "8h", 0.387, 0.887, 0], ["Bi", "4a", 0, 0, 0.25]], "relaxed_in": "r²SCAN", "starting_structure": "a calculated one from the Alexandria database"}, "ground_state": {"method": "r²SCAN", "program": "our DFT code", "energy_above_hull_meV_per_atom": 26, "magnetic_order": "ferromagnetic", "kind_of_order_is_decided_in_this_method": false}, "notes_on_the_results": {"notes": ["A run for this analysis departs from the ground state's: a moment differs by 0.52 μB. So one of the two isn't converged, or they are in different states. For that reason its figures, which follow, don't count as the crystal's values.", "Bader charges, in e, as each element's mean: Ca +1.28, Al −2.04 and Bi −2.33.", "The atoms' regions have mean volumes, in Å³, of: Ca 17.8, Al 48.3 and Bi 65.2.", "The remaining notes are on the crystal's structure and ground state.", "The magnetic order is undecided, since the lowest states are too close to rank with confidence. DFT often gives a metal weak moments that the real one lacks, so this one's may not be real."]}, "run_times": {"this_property": ["Our DFT code, r²SCAN single point with Bader charges (16 atoms, 200 k-points, spin-polarised): 51 s on 16 vCPUs (AMD EPYC)."]}}